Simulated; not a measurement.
{"formula": "Ba6Au3IBr2", "space_group": "C2/m", "property": "band gap", "method": {"name": "HSE06, without phonons or spin–orbit coupling, but for the values that name the coupling", "program": "dft", "known_error": "In our tests HSE06 closed several narrow gaps, of up to 0.3 eV, and an optical one of 0.75 eV. A zero can also be false where the real crystal has a lower symmetry."}, "notes": ["The calculation keeps the crystal's symmetry, so it could miss a gap that needs orbitals or charges to order, or atoms to pair.", "The change that spin–orbit coupling makes to the gap is from HSE06 made self-consistent with it.", "A gap that the coupling opens usually lies between inverted bands.", "The remaining notes are on the crystal's structure and ground state.", "The ground state's two gaps alone don't show whether spin–orbit coupling has inverted the bands."], "structure": {"cell": {"a": 21.536, "b": 4.596, "c": 10.001, "beta": 109.88}, "sites": [["Ba", "4i", 0.1612, 0, 0.0959], ["Ba", "4i", 0.1755, 0, 0.5668], ["Ba", "4i", 0.4931, 0, 0.7731], ["Au", "2a", 0, 0, 0], ["Au", "4i", 0.334, 0, 0.6703], ["I", "2c", 0, 0, 0.5], ["Br", "4i", 0.3336, 0, 0.1686]], "relaxed_in": "r²SCAN+rVV10", "starting_structure": "a calculated one from the Alexandria database"}, "values": {"band_gap_eV": 0.0, "band_gap_with_spin_orbit_eV": 0.27}, "ground_state": {"method": "r²SCAN+rVV10", "program": "dft", "energy_above_hull_meV_per_atom": 15, "band_gap_eV": 0.0, "band_gap_with_spin_orbit_eV": 0.09, "magnetic_order": "none"}, "notes_on_the_results": {"notes": ["The valence and conduction bands overlap, by at least 0.10 eV."]}, "run_times": {"this_property": ["HSE06 single point with band energies (12 atoms, 36 k-points, bands at 11 k-points): 18 s on 32 vCPUs (AMD EPYC).", "HSE06+SOC single point with band energies, 6 runs (12 atoms, 36 k-points): from 85 s (bands at 1 k-point) to 2.7 min (bands at 15 k-points) on 32 vCPUs (AMD EPYC), summing to 14 min.", "Together these used 7.7 vCPU-hours."]}}